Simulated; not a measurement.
{"formula": "InSnF3", "space_group": "Cm", "property": "refractive index and optical absorption", "method": {"name": "r²SCAN+rVV10 by independent particles, moved to HSE06's gap, without excitons, local fields, phonons or spin–orbit coupling", "program": "dft", "known_error": "In our tests on 54 crystals with direct gaps over 1.2 eV, it missed the refractive index measured below the gap by 3% on average, while Abbe numbers were about a quarter too high, and absorption near the edge was often only half the measured."}, "notes": ["Local fields would lower the index and the absorption most for light polarised perpendicular to its layers. In our tests on four layered semiconductors, that index less the one within the layers was 0.2 to 0.6 too high, so a large birefringence may be half the real one, and a small one many times too small or of the wrong sign.", "The onsets share the error of HSE06's gap. In our tests on 31 oxides and halides of Zn, Cd, Ga, In, Ge, Sn or Sb, HSE06's gap was nearly always narrower than the measured one, by 0.55 eV on average.", "Coordinates of k are in the reciprocal axes of the conventional cell.", "The remaining notes are on the crystal's structure and ground state.", "The gap of a halide in r²SCAN+rVV10 is typically 25 to 35% too narrow, by our tests."], "caution": "Some of these results are doubtful; see the notes after them.", "structure": {"cell": {"a": 8.89, "b": 4.154, "c": 6.189, "beta": 122.66}, "sites": [["In", "2a", 0, 0, 0], ["Sn", "2a", 0.4859, 0, 0.4767], ["F", "2a", 0.0701, 0, 0.64], ["F", "2a", 0.5484, 0, 0.8588], ["F", "2a", 0.7519, 0, 0.5947]], "relaxed_in": "r²SCAN+rVV10", "starting_structure": "a calculated one, made by putting other elements into a structure from the Materials Project or the Crystallography Open Database and relaxing it with the learned potential PET-OMat"}, "values": {"refractive_index_at_long_wavelengths": 2.08, "electronic_permittivity": 4.34, "refractive_index_at_589_nm": 2.23, "refractive_index_at_589_nm_by_polarisation": {"at 43° from c": 2.11, "along b": 2.25, "at 11° from a": 2.32}, "birefringence_at_long_wavelengths": 0.138, "birefringence_at_589_nm": 0.211, "abbe_number": null, "onset_of_direct_absorption_at_1_per_μm_eV": 3.44, "onset_above_band_gap_eV": 0.97, "onset_of_direct_absorption_at_10_per_μm_eV": 3.51, "direct_absorption_at_589_nm_per_μm": 0, "efficiency_of_an_ideal_solar_cell_0.5_μm_thick_by_direct_absorption_percent": 1.0}, "ground_state": {"method": "r²SCAN+rVV10", "program": "dft", "energy_above_hull_meV_per_atom": 97, "magnetic_order": "none"}, "notes_on_the_results": {"notes": ["Every transition is moved up by 0.50 eV, which makes the least direct gap 3.44 eV, as in HSE06. The band gap in HSE06 is 2.47 eV, and without phonons nothing is absorbed between the two.", "The transition across r²SCAN+rVV10's least direct gap, at a point near k = (0.33, 0.42, −0.44), is allowed: its Kane energy 2|p|²/m is 1.41 eV, as a mean over polarisations.", "The polarisations' onsets lie close together: their spread, from where one reaches 1 per μm to where all do, is 0.06 eV.", "Up to 10 eV, the mean ε₂, smoothed, has peaks of 8.2 at 4.3 eV, 5.7 at 5.4 eV and 1.8 at 7.8 eV.", "The mean index rises by 0.1304 from 656 to 486 nm, for an Abbe number of 9.4, which doesn't count, since with phonons the crystal would absorb some of that light across its indirect gap.", "Sunlight (AM1.5G) offers 6.6 mA/cm² above the band gap of 2.47 eV, of which a film 500 nm thick on a mirror, with no reflection at its front, absorbs 0.5 by direct transitions. With only the radiative loss of a perfect absorber with that gap, a film's efficiency would be 1.0%. With so indirect a gap a real film also absorbs with a phonon's help, as silicon does, and could be far more efficient.", "The remaining notes are on the crystal's structure and ground state.", "The crystal's relaxation began in space group P1 with 5 atoms in the primitive cell, and ended within 0.03 Å of the higher symmetry of space group Cm."]}, "run_times": {"this_property": ["HSE06 single point with band energies (5 atoms, 90 k-points, bands at 7 k-points): 11 s on 16 vCPUs (Intel Xeon 6975P-C).", "r²SCAN+rVV10 single point with independent-particle optics, 2 runs (5 atoms, 210 k-points): 31 s (1 k-point for the optics, 10 empty bands) and 6.1 min (20 empty bands) on 4 vCPUs (AMD EPYC).", "Together these used 29 vCPU-minutes."]}}